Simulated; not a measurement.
{"formula": "ZrSiS", "space_group": "P4/nmm", "property": "the elastic constants, and the bulk, shear and Young's moduli", "method": {"name": "small strains, starting from the crystal as relaxed in PBE+D3", "program": "our DFT code", "run_in": "PBE+D3", "as_run": ["Our DFT code strained the relaxed crystal, in PBE+D3."], "in_general": "The cell is strained slightly along each independent direction, its atoms are relaxed, and the elastic constants are read from the stresses, in the ground state's own method and magnetic order. The moduli are Hill's means for a dense polycrystal at 0 K. They say how a perfect crystal gives at first, and nothing of when it yields or breaks. Our DFT code, VASP or ABINIT gives the forces and stresses, and our own scripts fit the constants to them. Outside our DFT code they also relax the atoms, and they correct VASP's stress for its cutoff."}, "notes": ["Our DFT code strained the relaxed crystal, in PBE+D3."], "structure": {"origin_choice": 2, "cell": {"a": 3.514, "c": 8.039}, "sites": [["Zr", "2c", 0.25, 0.25, 0.27], ["Si", "2a", 0.75, 0.25, 0], ["S", "2c", 0.25, 0.25, 0.6208]], "relaxed_in": "PBE+D3", "starting_structure": "a measured one from the Crystallography Open Database"}, "values": {"bulk_modulus_in_GPa": 140, "shear_modulus_in_GPa": 99, "Young's_modulus_in_GPa": 239}, "notes_on_the_results": {"notes": ["Elastic constants in GPa (atoms relaxed under strains of about 2%, x along a and y in the plane of a and b): C₁₁ = 273, C₁₂ = 81.4, C₁₃ = 80.8, C₃₃ = 228, C₄₄ = 91.7, C₆₆ = 141.", "A polycrystal, by Hill's mean: bulk modulus 140 GPa, shear modulus 98.6 GPa, Young's modulus 239 GPa, Poisson's ratio 0.21."]}, "run_times": {"this_calculation": ["Our DFT code, PBE+D3 relaxation in a fixed cell for the elastic constants, 4 runs (6 atoms, 3,249 k-points): from 12 s (3 steps) to 31 s (5 steps) on 16 vCPUs (AMD EPYC), summing to 80 s."]}}